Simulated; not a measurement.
{"formula": "Bi5Ru2O12", "space_group": "C2/m", "property": "orbital make-up of the electronic states", "method": {"name": "r²SCAN, with Löwdin's projections of the states", "program": "our DFT code", "known_error": "In our tests on 61 crystals, our DFT code and VASP agreed within 0.05 eV on a centre and 1 point on a share nine times in ten, but another choice of orbitals often changes a share by 10 to 60% of itself, and typically moves a centre by 0.1 eV, or by 0.3 for an early metal's d and 0.7 for a metal's p."}, "notes": ["Our DFT code projects the states on free atoms' orbitals, made orthogonal by Löwdin's method, and our own script averages over energy, so counts and shares are approximate.", "A shell's centre is the mean energy of the middle 80% of its filled states, over all its element's atoms, and its marks are the means around their 10% and 90% points. Its count includes its share of the bonds, so a formally empty shell has one too.", "What a shell has below the lowest energy that is counted, as in the 2s bands of N, O and F, is left out, so its count can be short.", "Energies are from the valence-band top, and states are counted down to −12 eV, or −17 for Bi 6s. A shell may have gaps between its marks, so its centre is a mean and needn't be a level. Weight in a distant band can pull a mark far out, and the centre too.", "The shares of the highest filled and the lowest empty state are means over any states that are degenerate with them. Those within 0.3 eV can differ, since a flatter band nearby can outweigh that state.", "The rest of the states lies in shells that aren't named, such as most elements' outer s, or in no orbital, as between the atoms. Most metals' empty p shells aren't projected on, so their neighbours' counts and shares take in part of that weight.", "These states are calculated without spin–orbit coupling, which would split Bi 6p, and could mix or swap the make-up of the band edges.", "The remaining notes are on the crystal's structure and ground state.", "The ground state's band edges weren't searched for again with spin–orbit coupling, so its gap with that may be too wide. The ground state's two gaps alone don't show whether spin–orbit coupling has inverted the bands.", "The magnetic orders were compared without spin–orbit coupling, which is strong on Ru, and can change which is lowest.", "r²SCAN can choose the wrong magnetic order, or give one to a crystal that really has none."], "caution": "The crystal's structure or ground state is in some doubt; see the notes after the results.", "values": {"filled_shells": {"Bi 6s": {"electrons_per_atom": 1.8, "centre_eV": -8.82, "lower_mark_eV": -10.7, "upper_mark_eV": -1.1}, "Bi 6p": {"electrons_per_atom": 1.2, "centre_eV": -4.45, "lower_mark_eV": -6.3, "upper_mark_eV": -2.2}, "Ru 4d": {"electrons_per_atom": 5.8, "centre_eV": -3.76, "lower_mark_eV": -6.6, "upper_mark_eV": -0.4}, "O 2p": {"electrons_per_atom": 4.9, "centre_eV": -3.55, "lower_mark_eV": -6.5, "upper_mark_eV": -1.2}}, "shares_within_0.3_eV_of_the_valence_band_top_percent": {"O 2p": 49, "Ru 4d": 40, "Bi 6s": 7, "Bi 6p": 2, "the rest": 3}, "shares_within_0.3_eV_of_the_conduction_band_bottom_percent": {"Ru 4d": 59, "O 2p": 30, "Bi 6p": 7, "Bi 6s": 2, "the rest": 2}, "shares_of_the_highest_filled_state_percent": {"O 2p": 54, "Ru 4d": 33, "Bi 6s": 8, "Bi 6p": 3, "the rest": 2}, "shares_of_the_lowest_empty_state_percent": {"Ru 4d": 60, "O 2p": 26, "Bi 6p": 10, "Bi 6s": 1, "the rest": 2}}, "structure": {"cell": {"a": 12.797, "b": 5.94, "c": 7.562, "beta": 107.76}, "sites": [["Bi", "2a", 0, 0, 0], ["Bi", "4i", 0.3051, 0, 0.1466], ["Bi", "4i", 0.3063, 0, 0.6701], ["Ru", "4h", 0, 0.2359, 0.5], ["O", "4i", -0.0025, 0, 0.6851], ["O", "4i", 0.4988, 0, 0.6689], ["O", "8j", 0.1542, 0.2509, 0.0813], ["O", "8j", 0.1596, 0.2522, 0.5887]], "relaxed_in": "r²SCAN", "starting_structure": "a calculated one from the Alexandria database"}, "ground_state": {"method": "r²SCAN", "program": "our DFT code", "energy_above_hull_meV_per_atom": 22, "magnetic_order": "antiferromagnetic"}, "notes_on_the_results": {"notes": ["The remaining notes are on the crystal's structure and ground state.", "Without a U, the gap in r²SCAN of a compound with moments on an open d shell can be several times too narrow."]}, "run_times": {"this_property": ["Our DFT code, r²SCAN single point with density of states (38 atoms, 60 k-points, 432-point k-mesh for the density of states, spin-polarised): 5.6 min on 16 vCPUs (AMD EPYC)."]}}